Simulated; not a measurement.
{"formula": "LaRhGa3", "space_group": "Cmcm", "property": "optical response and colour of a metal", "method": {"name": "r²SCAN", "program": "dft", "known_error": "In our tests on 21 metals, its reflectance near 633 nm missed the measured one by 4 percentage points in the median, but by 19 to 28 in copper, TiN and AuAl₂, and in an earlier test by 38 in VN."}, "notes": ["The spectrum is that of independent particles, without local fields or spin–orbit coupling. The free electrons' damping isn't calculated, but taken as 0.1 eV. The transitions between bands are smeared by 0.1 eV, and their lifetimes, which would smooth peaks and dips, are left out.", "A reflectance is a flat surface's at normal incidence, and the colour is that of its mirror reflection in daylight. They and ε are means over polarisations. The film is free-standing and has that mean ε, and the sunlight is AM1.5G. The sphere is far smaller than the wavelength, and a value for a range is a mean over photon energy.", "r²SCAN misplaces the f levels of La, so the transitions from or to them are unreliable.", "The lowest plasmon is taken as the first energy at which ε₁ rises through zero with an ε₂ under 2, or under 5 if that zero is sharp. The strongest peak of energy loss can lie far higher. Over 8 eV ε₁ often grazes zero, so the plasmon can be many eV wide, and another zero could have counted. Its energy hasn't been tested against measurement."], "structure": {"cell": {"a": 6.421, "b": 10.323, "c": 5.868}, "sites": [["La", "4c", 0, 0.2325, 0.25], ["Rh", "4c", 0, 0.9019, 0.25], ["Ga", "4c", 0, 0.6641, 0.25], ["Ga", "8e", 0.2772, 0, 0]], "relaxed_in": "r²SCAN", "starting_structure": "a calculated one, made by putting other elements into a structure from the Materials Project or the Crystallography Open Database and relaxing it with the learned potential PET-OMat"}, "values": {"unscreened_plasma_energy_of_free_electrons_eV": 3.48, "least_unscreened_plasma_energy_over_polarisations_eV": 2.9, "polarisation_of_plasmon_and_onset": "along c", "lowest_plasmon_eV": 13.7, "interband_onset_eV": null, "reflectance_percent": {"450 nm": 48, "550 nm": 47, "633 nm": 53, "650 nm": 53}, "permittivity_at_633_nm": {"ε1": -0.46, "ε2": 19}, "interband_ε2": {"0.5 eV": 41, "0.75 eV": 52, "1 eV": 35, "1.25 eV": 26, "1.5 eV": 24, "2 eV": 18, "3 eV": 14, "5 eV": 9.5}, "plasmonic_quality_−ε1/ε2_at_633_nm": 0.02, "colour_CIELAB": {"L*": 75, "a*": 4, "b*": 2, "C*": 4}, "sunlight_absorbed_by_an_opaque_piece_percent": 45, "daylight_through_a_10_nm_film_percent": 28, "width_of_hyperbolic_range_eV": 0.0, "absorption_of_a_small_sphere_in_water_um2_per_um3": {"400 to 700 nm": 15, "700 to 1350 nm": 5.5}, "mean_interband_ε2_from_800_to_2500_nm": 37}, "ground_state": {"method": "r²SCAN", "program": "dft", "energy_above_hull_meV_per_atom": 0, "magnetic_order": "none"}, "notes_on_the_results": {"notes": ["The free electrons' plasma energy is 3.48 eV (3.6 along a, 2.9 along b and 3.9 along c). The plasmon is given for light polarised along c, where the crystal conducts best. That polarisation's ε₁ first rises through zero at 0.59 eV, but with an ε₂ of 57 that is too damped to count as a plasmon. The lowest zero that is sharp, or has little loss, is the plasmon at 13.70 eV.", "Up to 8 eV, the mean ε₂ of the transitions between bands has a local peak of 52 at 0.7 eV. For light polarised along c, the ε₂ of the transitions between bands is already over 1 at 0.3 eV, the lowest energy that is looked at, so no onset is given. A clear window, in which it stays under 1 just above the plasmon, is looked for only where the plasmon lies under 5 eV.", "At 633 nm, depending on the polarisation, it reflects 52% along a, 52% along b and 54% along c, a contrast of 2 points.", "The absorption of a small sphere of it in water has no strong, clear peak between 0.5 and 5 eV, but rises to 55 μm² per μm³ by 5 eV. The sphere's plasmon needs ε₁ near −3.5 and a small ε₂.", "From 1.04 eV to 2.19 eV, ε₁ is negative for one polarisation and positive for another, and that is the widest of several such stretches. But to count as hyperbolic it has to be larger in size than ε₂ in both, and no such range is 0.05 eV wide. Within that stretch it comes nearest at 1.23 eV, where ε is 5.3 + 24i along a, −5.0 + 35i along b and −5.3 + 23i along c."]}, "run_times": {"this_property": ["r²SCAN single point with independent-particle optics (10 atoms, 300 k-points, 91 empty bands, k·p interpolation between the k-points): 57 min on 4 vCPUs (AMD EPYC)."]}}